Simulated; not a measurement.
{"material": "amorphous Ta₂O₅ on monolayer WSe₂", "family": "amorphous insulators on monolayer channels", "design": {"channel": "WSe2", "host": "Ta", "guest": null, "share": 0.2, "nitrogen": 0}, "what": "one periodic stack of amorphous Ta₂O₅ and monolayer WSe₂, with two interfaces", "formula": "Ta34W12H8O89Se24", "method": "A stack is periodic, with one perfect trigonal prismatic sheet of 12 formula units between the two faces of a film of the insulator. The film was melted and quenched alone by the learned potential PET-MAD, with every mass set to 25 u, and four hydrogens on each face, which extra anions balance (two H₂O in an oxide). Restraints kept it within 21 Å, the anions apart, and each hydrogen on an anion near its face. That potential, with D3's dispersion, laid the sheet on the film and set the stack's height. Then r²SCAN+rVV10 relaxed its atoms for up to about eight steps at Γ, and r²SCAN at one other k-point lined up the sheet and the film's middle by the potentials at their atoms. The insulator's edges are medians over 6 cells of the glass alone, which PET-MAD quenched and r²SCAN relaxed. They are from PBE0 with 1/ε∞ of exact exchange, in one snapshot of PET-MAD's zero-point and 300 K vibrations. The sheet is cut from the 2H crystal, as r²SCAN+rVV10 relaxes that. Its edges are the free sheet's in HSE06, each moved as spin–orbit coupling moves r²SCAN's. The code is our DFT code, but for the crystal, the spin–orbit shifts and the glass's ε∞, which are VASP's.", "check_against_measurements": {"summary": "This method failed its check, against 20 barriers for holes by photoemission on MoS₂ and WS₂ of one or more layers. A change of insulator was 1.31 eV off (root mean square), where 0.5 was allowed and predicting no change gives 1.28. The values were 1.0 eV off, and the worst, one each of TiO₂ and ZnO, 2.5 eV. Three changes of channel on silica were 0.95 eV off, against 0.57. Six conduction edges by internal photoemission were from 0.4 eV too low to 1.4 eV too high. These figures are from before hydrogen was tethered to the anions in the melt. The channel's gap, which the barrier for electrons subtracts, is unchecked, as are the density, the permittivity and the bonds.", "properties": {}}, "caveats": ["The barriers rest on the dipoles of the film's faces, which the potential and the assumed amount of hydrogen set, and the standard errors leave that out. The potential feels no long-range field, and nothing keeps a film unpolarised. So a stack's barriers are for the film's middle, between faces whose own can differ by 2 eV. An insulator that is grown on a sheet may meet it quite differently, and its screening of the sheet's gap isn't included.", "A stack has a gap if r²SCAN gives it over 0.3 eV at its one k-point. The others are averaged in, and the mean is unsound if they are the majority.", "By our own rule, a cell is partly crystallised if its cations' strongest Bragg peak is over half a perfect crystal's. Glassy ones have 0.15 to 0.4 of it, and some lie between.", "The hybrid's gaps of these glasses can miss those of real films by about 2 eV either way. Silica's is 9.9 eV against a measured 8.9 (Afanas'ev and Stesmans, 2000).", "The quick quench leaves defects in some films, such as molecules of water, or silicon with under four anions."], "this_stack": {"electron_barrier_ev": -0.104, "hole_barrier_ev": 4.02, "r2scan_gap_at_one_k_point_ev": 1.169}, "mean_of_all_stacks": {"electron_barrier_ev": 0.277, "hole_barrier_ev": 3.639, "percent_with_a_gap": 100.0}, "partly_crystallised": false, "strongest_bragg_peak_of_the_cations": 0.206, "closest_pair_across_without_hydrogen": {"atoms": "Se–O", "angstrom": 2.94}, "hydrogens_on_no_anion": 0, "quench_ps": 14.1, "structure_from_learned_potential": {"lattice_angstrom": [[11.424, 0.0, 0.0], [-5.712, 9.894, 0.0], [0.0, 0.0, 27.117]], "sites_fractional": [["W", 0.1727, 0.6867, 0.0597], ["Se", 0.8395, 0.3536, 0.9983], ["Se", 0.839, 0.3527, 0.1206], ["W", 0.3399, 0.021, 0.0588], ["Se", 0.006, 0.6884, 0.9994], ["Se", 0.0059, 0.6868, 0.1211], ["W", 0.1729, 0.1879, 0.0587], ["Se", 0.8398, 0.8527, 0.9992], ["Se", 0.8379, 0.8521, 0.1205], ["W", 0.3395, 0.5197, 0.0595], ["Se", 0.0051, 0.1862, 0.9977], ["Se", 0.0064, 0.1866, 0.1206], ["W", 0.5053, 0.853, 0.0594], ["Se", 0.1731, 0.5203, 0.9984], ["Se", 0.1723, 0.5194, 0.1209], ["W", 0.5055, 0.353, 0.0591], ["Se", 0.172, 0.0197, 0.9977], ["Se", 0.1743, 0.0233, 0.1197], ["W", 0.671, 0.6855, 0.0595], ["Se", 0.3397, 0.354, 0.9974], ["Se", 0.3389, 0.3529, 0.1206], ["W", 0.839, 0.0199, 0.0596], ["Se", 0.5057, 0.6865, 0.9979], ["Se", 0.5049, 0.6863, 0.1211], ["W", 0.6717, 0.1861, 0.0592], ["Se", 0.3385, 0.8526, 0.9978], ["Se", 0.3388, 0.8541, 0.1205], ["W", 0.8389, 0.52, 0.0598], ["Se", 0.5062, 0.1869, 0.9974], ["Se", 0.5058, 0.1869, 0.1205], ["W", 0.0065, 0.8545, 0.0602], ["Se", 0.673, 0.52, 0.9981], ["Se", 0.6717, 0.5193, 0.1209], ["W", 0.0063, 0.3529, 0.0594], ["Se", 0.6724, 0.0193, 0.998], ["Se", 0.6723, 0.02, 0.1207], ["O", 0.4378, 0.3905, 0.5815], ["O", 0.1293, 0.0035, 0.4985], ["O", 0.644, 0.9342, 0.6187], ["O", 0.377, 0.7815, 0.5573], ["Ta", 0.5732, 0.2113, 0.6937], ["O", 0.8796, 0.4257, 0.8314], ["O", 0.5019, 0.6943, 0.6751], ["O", 0.6732, 0.4705, 0.2711], ["Ta", 0.8241, 0.3125, 0.4448], ["Ta", 0.4476, 0.1264, 0.8265], ["Ta", 0.4804, 0.7801, 0.6179], ["O", 0.2667, 0.3004, 0.6535], ["Ta", 0.8476, 0.7984, 0.8346], ["Ta", 0.0849, 0.7986, 0.3468], ["O", 0.544, 0.3383, 0.6609], ["O", 0.216, 0.504, 0.4981], ["O", 0.1633, 0.9625, 0.315], ["O", 0.9986, 0.6123, 0.7651], ["O", 0.3691, 0.4879, 0.4215], ["O", 0.8775, 0.6626, 0.8546], ["O", 0.6341, 0.7319, 0.4387], ["O", 0.3593, 0.8285, 0.6494], ["O", 0.7502, 0.2658, 0.7323], ["O", 0.386, 0.09, 0.668], ["O", 0.799, 0.0007, 0.4121], ["Ta", 0.1755, 0.3906, 0.4413], ["O", 0.7344, 0.4859, 0.7577], ["O", 0.7009, 0.2374, 0.2502], ["O", 0.7437, 0.33, 0.5044], ["O", 0.8176, 0.0956, 0.6918], ["O", 0.9452, 0.8147, 0.7674], ["Ta", 0.8768, 0.6468, 0.7299], ["O", 0.2645, 0.5366, 0.6003], ["O", 0.9116, 0.9692, 0.2215], ["O", 0.5184, 0.2296, 0.7596], ["O", 0.997, 0.2856, 0.6242], ["Ta", 0.3368, 0.8915, 0.7114], ["O", 0.1445, 0.4727, 0.3857], ["Ta", 0.9131, 0.6203, 0.5955], ["O", 0.5318, 0.6842, 0.5699], ["Ta", 0.1628, 0.1006, 0.4393], ["Ta", 0.1745, 0.3944, 0.644], ["O", 0.6825, 0.3457, 0.3667], ["O", 0.0179, 0.2787, 0.3121], ["Ta", 0.7218, 0.0785, 0.7524], ["Ta", 0.8201, 0.8642, 0.4468], ["Ta", 0.6837, 0.2589, 0.5696], ["O", 0.6019, 0.5332, 0.496], ["Ta", 0.3758, 0.2233, 0.6201], ["O", 0.8462, 0.2498, 0.3799], ["O", 0.1807, 0.5854, 0.8225], ["O", 0.1673, 0.4785, 0.7017], ["O", 0.8811, 0.4337, 0.3112], ["O", 0.1134, 0.9065, 0.2189], ["Ta", 0.214, 0.6314, 0.5432], ["O", 0.683, 0.7083, 0.8016], ["O", 0.012, 0.9791, 0.8329], ["Ta", 0.5957, 0.7079, 0.738], ["O", 0.1738, 0.5095, 0.2681], ["O", 0.4531, 0.0241, 0.8808], ["O", 0.6195, 0.1605, 0.4378], ["Ta", 0.064, 0.1693, 0.8048], ["O", 0.1594, 0.3532, 0.7847], ["O", 0.6518, 0.1339, 0.8091], ["O", 0.6444, 0.8858, 0.7538], ["O", 0.3143, 0.1004, 0.4107], ["O", 0.9016, 0.6259, 0.5232], ["O", 0.0043, 0.8241, 0.588], ["Ta", 0.5799, 0.5553, 0.5621], ["O", 0.0854, 0.2104, 0.3999], ["O", 0.9097, 0.4998, 0.4278], ["O", 0.7686, 0.1533, 0.5596], ["O", 0.2188, 0.263, 0.4749], ["O", 0.7831, 0.8616, 0.8876], ["O", 0.9314, 0.6394, 0.6663], ["O", 0.2048, 0.1013, 0.5898], ["O", 0.0733, 0.6064, 0.5869], ["O", 0.1651, 0.8796, 0.7195], ["O", 0.0939, 0.2203, 0.8734], ["O", 0.2791, 0.1085, 0.8334], ["Ta", 0.7189, 0.218, 0.3185], ["O", 0.1742, 0.1875, 0.2527], ["O", 0.7283, 0.6856, 0.7081], ["O", 0.1477, 0.6985, 0.4938], ["Ta", 0.8186, 0.1082, 0.6221], ["O", 0.5163, 0.3512, 0.4272], ["Ta", 0.1535, 0.953, 0.7848], ["O", 0.347, 0.979, 0.7785], ["Ta", 0.5107, 0.1978, 0.3995], ["O", 0.1383, 0.6798, 0.3264], ["O", 0.9735, 0.3099, 0.4667], ["O", 0.8725, 0.917, 0.5111], ["Ta", 0.0757, 0.4822, 0.3201], ["O", 0.7948, 0.4286, 0.5962], ["O", 0.886, 0.121, 0.789], ["O", 0.1391, 0.1036, 0.7566], ["Ta", 0.2472, 0.5453, 0.7656], ["O", 0.8552, 0.7163, 0.4398], ["O", 0.5318, 0.1199, 0.3382], ["Ta", 0.9115, 0.1108, 0.3595], ["O", 0.7377, 0.622, 0.597], ["Ta", 0.0348, 0.6223, 0.8375], ["O", 0.905, 0.7029, 0.3275], ["O", 0.6824, 0.1903, 0.639], ["O", 0.4235, 0.575, 0.7673], ["O", 0.3079, 0.7322, 0.7417], ["O", 0.496, 0.1973, 0.5732], ["O", 0.6387, 0.5584, 0.3668], ["Ta", 0.7191, 0.3393, 0.7975], ["O", 0.9262, 0.0331, 0.5999], ["Ta", 0.9822, 0.6654, 0.4614], ["O", 0.5873, 0.3065, 0.847], ["O", 0.7563, 0.0775, 0.3151], ["O", 0.1316, 0.8137, 0.832], ["O", 0.1109, 0.8014, 0.4146], ["Ta", 0.0318, 0.9798, 0.561], ["O", 0.0405, 0.5789, 0.9053], ["Ta", 0.0677, 0.0143, 0.262], ["Ta", 0.7551, 0.5159, 0.3277], ["O", 0.9549, 0.01, 0.319], ["O", 0.9986, 0.9604, 0.4128], ["Ta", 0.5489, 0.5374, 0.4277], ["O", 0.5384, 0.0219, 0.7167], ["H", 0.1915, 0.8971, 0.224], ["H", 0.8404, 0.985, 0.232], ["H", 0.7039, 0.3199, 0.2395], ["H", 0.0745, 0.2686, 0.2872], ["H", 0.1311, 0.3147, 0.881], ["H", 0.5297, 0.0115, 0.8849], ["H", 0.84, 0.9453, 0.9045], ["H", 0.9676, 0.4968, 0.9189]]}, "structure_after_r2scan": {"lattice_angstrom": [[11.424, 0.0, 0.0], [-5.712, 9.894, 0.0], [0.0, 0.0, 27.117]], "sites_fractional": [["W", 0.1695, 0.7571, 0.0639], ["Se", 0.8371, 0.4245, 0.0027], ["Se", 0.8367, 0.4247, 0.1249], ["W", 0.3371, 0.092, 0.0634], ["Se", 0.0045, 0.7581, 0.0016], ["Se", 0.0032, 0.7583, 0.1255], ["W", 0.1701, 0.2577, 0.063], ["Se", 0.8382, 0.926, 0.0025], ["Se", 0.8351, 0.9237, 0.1234], ["W", 0.3379, 0.5915, 0.0638], ["Se", 0.0045, 0.2595, 0.0014], ["Se", 0.0038, 0.2573, 0.1251], ["W", 0.5043, 0.924, 0.0631], ["Se", 0.1724, 0.5919, 0.0026], ["Se", 0.171, 0.5911, 0.1257], ["W", 0.5045, 0.4241, 0.0633], ["Se", 0.171, 0.0914, 0.0014], ["Se", 0.1704, 0.0926, 0.1246], ["W", 0.6687, 0.7561, 0.0625], ["Se", 0.3377, 0.4249, 0.0018], ["Se", 0.3372, 0.4237, 0.1249], ["W", 0.8372, 0.0932, 0.0629], ["Se", 0.5026, 0.7571, 0.0012], ["Se", 0.5048, 0.758, 0.125], ["W", 0.6691, 0.2567, 0.0634], ["Se", 0.336, 0.9238, 0.0022], ["Se", 0.3382, 0.9247, 0.1246], ["W", 0.8373, 0.5926, 0.0634], ["Se", 0.5033, 0.2572, 0.0015], ["Se", 0.5037, 0.2578, 0.1253], ["W", 0.0052, 0.9249, 0.0634], ["Se", 0.6704, 0.5901, 0.0013], ["Se", 0.6702, 0.5916, 0.1249], ["W", 0.0051, 0.4248, 0.0638], ["Se", 0.6696, 0.0911, 0.0013], ["Se", 0.6705, 0.0908, 0.1248], ["O", 0.4399, 0.3712, 0.5786], ["O", 0.1321, 0.9889, 0.4956], ["O", 0.6366, 0.9113, 0.6158], ["O", 0.3646, 0.7516, 0.5563], ["Ta", 0.5689, 0.1897, 0.6915], ["O", 0.882, 0.3964, 0.8259], ["O", 0.4988, 0.6727, 0.6741], ["O", 0.6811, 0.473, 0.2589], ["Ta", 0.8299, 0.2867, 0.4462], ["Ta", 0.4469, 0.1032, 0.8256], ["Ta", 0.474, 0.755, 0.6169], ["O", 0.2689, 0.2786, 0.6536], ["Ta", 0.8461, 0.7686, 0.8349], ["Ta", 0.0415, 0.7902, 0.3606], ["O", 0.5427, 0.3181, 0.6584], ["O", 0.2276, 0.4637, 0.5034], ["O", 0.1542, 0.934, 0.3216], ["O", 0.9998, 0.5903, 0.7616], ["O", 0.3693, 0.4668, 0.417], ["O", 0.8634, 0.6196, 0.8458], ["O", 0.6456, 0.7126, 0.4296], ["O", 0.353, 0.8033, 0.6485], ["O", 0.7462, 0.2407, 0.7295], ["O", 0.3838, 0.0713, 0.6635], ["O", 0.8198, 0.9855, 0.4083], ["Ta", 0.1794, 0.3663, 0.4421], ["O", 0.7349, 0.4612, 0.7533], ["O", 0.67, 0.2198, 0.2482], ["O", 0.7523, 0.3175, 0.5044], ["O", 0.8096, 0.0682, 0.6886], ["O", 0.9441, 0.7917, 0.765], ["Ta", 0.8789, 0.6263, 0.7276], ["O", 0.261, 0.5126, 0.6041], ["O", 0.9604, 0.9846, 0.2218], ["O", 0.5139, 0.2061, 0.7566], ["O", 0.9947, 0.2565, 0.6244], ["Ta", 0.3345, 0.8626, 0.7119], ["O", 0.1407, 0.4593, 0.393], ["Ta", 0.9129, 0.6056, 0.5921], ["O", 0.5251, 0.6616, 0.5681], ["Ta", 0.1757, 0.0856, 0.4361], ["Ta", 0.1701, 0.3658, 0.6459], ["O", 0.66, 0.3245, 0.353], ["O", 0.0376, 0.2824, 0.3161], ["Ta", 0.7171, 0.0532, 0.7497], ["Ta", 0.829, 0.8386, 0.4383], ["Ta", 0.6829, 0.2423, 0.5682], ["O", 0.6028, 0.5247, 0.4911], ["Ta", 0.3741, 0.2027, 0.617], ["O", 0.8404, 0.2342, 0.3782], ["O", 0.178, 0.5601, 0.8225], ["O", 0.16, 0.4471, 0.7039], ["O", 0.872, 0.4134, 0.3077], ["O", 0.1855, 0.9513, 0.2212], ["Ta", 0.2104, 0.5916, 0.544], ["O", 0.6837, 0.6977, 0.8008], ["O", 0.0069, 0.9511, 0.832], ["Ta", 0.5917, 0.683, 0.7374], ["O", 0.1855, 0.5365, 0.2828], ["O", 0.4493, 0.009, 0.8819], ["O", 0.6275, 0.1494, 0.4374], ["Ta", 0.0555, 0.1403, 0.8059], ["O", 0.1584, 0.3259, 0.7868], ["O", 0.6449, 0.1096, 0.8055], ["O", 0.6359, 0.8619, 0.751], ["O", 0.3264, 0.0872, 0.4078], ["O", 0.9132, 0.6299, 0.5192], ["O", 0.0122, 0.8106, 0.5881], ["Ta", 0.5782, 0.5372, 0.5574], ["O", 0.0929, 0.1897, 0.4005], ["O", 0.9014, 0.467, 0.4254], ["O", 0.7669, 0.1344, 0.5571], ["O", 0.2405, 0.2461, 0.472], ["O", 0.7883, 0.8045, 0.8943], ["O", 0.9311, 0.6241, 0.6628], ["O", 0.2012, 0.0868, 0.5861], ["O", 0.0643, 0.5769, 0.583], ["O", 0.1658, 0.8572, 0.7183], ["O", 0.0789, 0.1852, 0.8744], ["O", 0.277, 0.0849, 0.831], ["Ta", 0.718, 0.2046, 0.3127], ["O", 0.2058, 0.1972, 0.2722], ["O", 0.7226, 0.6594, 0.7075], ["O", 0.1354, 0.6284, 0.4885], ["Ta", 0.813, 0.0835, 0.6186], ["O", 0.532, 0.3387, 0.4258], ["Ta", 0.152, 0.9297, 0.7835], ["O", 0.3463, 0.9529, 0.7787], ["Ta", 0.5208, 0.1821, 0.3959], ["O", 0.0839, 0.6538, 0.3448], ["O", 0.9795, 0.2811, 0.4679], ["O", 0.8751, 0.8788, 0.5039], ["Ta", 0.0684, 0.4803, 0.3295], ["O", 0.79, 0.4137, 0.5945], ["O", 0.8804, 0.0954, 0.7863], ["O", 0.1313, 0.077, 0.7564], ["Ta", 0.2441, 0.515, 0.7671], ["O", 0.8697, 0.6909, 0.4204], ["O", 0.5436, 0.0865, 0.3401], ["Ta", 0.9182, 0.1054, 0.3539], ["O", 0.7395, 0.6086, 0.5908], ["Ta", 0.0287, 0.5941, 0.8359], ["O", 0.8848, 0.6962, 0.3199], ["O", 0.6825, 0.1713, 0.6364], ["O", 0.4215, 0.5472, 0.7671], ["O", 0.3069, 0.7047, 0.7416], ["O", 0.4944, 0.176, 0.5699], ["O", 0.6218, 0.5321, 0.357], ["Ta", 0.718, 0.3171, 0.7943], ["O", 0.9156, 0.0061, 0.5928], ["Ta", 0.9904, 0.6381, 0.4585], ["O", 0.5862, 0.2853, 0.8434], ["O", 0.7769, 0.0776, 0.3065], ["O", 0.1216, 0.787, 0.83], ["O", 0.1244, 0.7914, 0.4248], ["Ta", 0.0306, 0.9583, 0.557], ["O", 0.0281, 0.5636, 0.9038], ["Ta", 0.106, 0.0216, 0.2655], ["Ta", 0.7501, 0.5064, 0.3173], ["O", 0.9678, 0.0049, 0.3182], ["O", 0.0143, 0.9336, 0.4051], ["Ta", 0.5485, 0.5145, 0.4205], ["O", 0.5333, 0.9994, 0.7134], ["H", 0.2578, 0.9316, 0.2227], ["H", 0.8845, 0.9957, 0.2297], ["H", 0.6701, 0.2982, 0.2341], ["H", 0.1089, 0.2789, 0.2964], ["H", 0.1095, 0.2745, 0.8872], ["H", 0.5197, 0.0004, 0.8981], ["H", 0.8174, 0.8692, 0.9212], ["H", 0.9628, 0.5071, 0.9283]]}, "definitions": "The barrier for holes is the channel's valence edge less the insulator's, and that for electrons is the insulator's conduction edge less the channel's. By our own rule, the glass's valence edge passes over one filled level for every 20 anions, which in oxides usually puts it 0.2 to 0.7 eV under the highest, and with nitrogen can put it further. Its conduction edge passes over up to as many empty levels that are spread over fewer than ten atoms.", "run_times": ["r²SCAN and HSE06 on the channel in our DFT code, 2 runs (3 to 12 atoms): 24 to 45 s each on 16 vCPUs (AMD EPYC, Intel Xeon).", "melt, quench and vibrations of the glass with PET-MAD, 6 runs (98 atoms): 900 to 1,981 s each on 4 vCPUs (AMD EPYC, Intel Xeon).", "r²SCAN relaxation of the glass in our DFT code, 6 runs (98 atoms): 135 to 507 s each on 16 vCPUs (AMD EPYC, Intel Xeon).", "levels of the glass in our DFT code, once with HSE06 and twice with dielectric-dependent PBE0, 6 runs (98 atoms): 205 to 414 s each on 16 vCPUs (AMD EPYC).", "melt and quench of the film with PET-MAD, 16 runs (131 atoms): 1,099 to 2,170 s each on 4 vCPUs (AMD EPYC, Intel Xeon).", "relaxation of the sheet on the film with PET-MAD and D3, 16 runs (167 atoms): 365 to 688 s each on 4 vCPUs (AMD EPYC).", "r²SCAN+rVV10 relaxation of the stack in our DFT code, 16 runs (167 atoms): 73 to 326 s each on 16 vCPUs (AMD EPYC, Intel Xeon)."]}